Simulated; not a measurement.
{"formula": "SrMgAgZn2", "space_group": "Imm2", "property": "relaxed structure and formation energy", "method": {"name": "r²SCAN", "program": "dft", "known_error": "On alloys and other crystals with few anions or none in our tests, it missed measured formation enthalpies by 0.05 eV per atom and volumes by 1.5% on average. Its competing phases and elements may have used any of our builds. Put on one zero, their energies agreed within 0.13 meV per atom in nine of ten, but about one magnetic run in fifty ended in another state."}, "notes": ["A learned potential took the relaxation's first steps, and DFT finished it. No distortion of lower symmetry was looked for, except any that an order of spins or orbitals brings, so the crystal may be unstable against one.", "The hull is built from a list of measured and predicted phases of these elements, in the same method. Most of those were relaxed by a learned potential and then loosely by DFT, which in a few left the potential's cell as it was.", "In our tests the cohesive energies of 22 transition metals missed by 0.4 eV per atom on average, and a compound carries its elements' errors in proportion.", "The states at the Fermi level are averaged over about 0.1 eV.", "A label such as Zn1 counts that element's sites, in the structure's order.", "The formation energy is relative to fcc Sr (ferromagnetic in r²SCAN, unlike the real metal; the moments lower that metal by about 8 meV per Sr atom), hcp Mg, fcc Ag and hcp Zn.", "Our list of phases has no other structure of this formula, so none was compared."], "values": {"formation_energy_eV_per_atom": -0.2, "energy_above_hull_meV_per_atom": 44, "cohesive_energy_eV_per_atom": 2.06, "band_gap_eV": 0.0, "states_at_fermi_level_per_eV_per_atom": 0.54, "unenhanced_sommerfeld_coefficient_mJ_per_K2_per_mol_of_atoms": 1.26, "density_g_per_cm3": 5.2, "volume_Å3_per_atom": 22.38, "magnetic_order": "none", "dimensions_of_bonding": 3, "is_polar": true, "nearest_neighbours_Å": {"Ag–Zn": 2.67, "Zn–Zn": 2.67, "Mg–Zn": 2.73, "Sr–Ag": 3.32}, "neighbours": {"Sr": "4 Ag at 3.32 Å, 8 Zn (4 at 3.33, 2 at 3.68 and 2 at 3.73 Å) and 4 Mg (2 at 3.67 and 2 at 3.74 Å)", "Mg": "6 Zn (2 at 2.73 and 4 at 3.05 Å), 2 Ag at 2.73 Å and 4 Sr (2 at 3.67 and 2 at 3.74 Å)", "Ag": "3 Zn (1 at 2.67 and 2 at 2.79 Å), 2 Mg at 2.73 Å and 4 Sr at 3.32 Å", "Zn1": "1 Ag at 2.67 Å, 2 Zn at 2.67 Å, 2 Mg at 2.73 Å and 4 Sr at 3.33 Å", "Zn2": "2 Zn at 2.67 Å, 2 Ag at 2.79 Å, 4 Mg at 3.05 Å and 4 Sr (2 at 3.68 and 2 at 3.73 Å)"}, "lowest_mixture_of_other_formulas": [{"formula": "SrZn5", "space_group": "Pnma", "share_of_atoms": 0.48, "formation_energy_eV_per_atom": -0.26, "structure_is_from": "the Materials Project"}, {"formula": "SrMg4Ag2", "space_group": "P4_2/mnm", "share_of_atoms": 0.28, "formation_energy_eV_per_atom": -0.2, "structure_is_from": "Alexandria"}, {"formula": "SrAg", "space_group": "Pnma", "share_of_atoms": 0.16, "formation_energy_eV_per_atom": -0.289, "structure_is_from": "the Materials Project"}, {"formula": "MgAg", "space_group": "Pm-3m", "share_of_atoms": 0.08, "formation_energy_eV_per_atom": -0.211, "structure_is_from": "the Materials Project"}], "energy_above_that_mixture_meV_per_atom": 44}, "structure": {"cell": {"a": 4.25, "b": 4.368, "c": 12.056}, "sites": [["Sr", "2a", 0, 0, 0], ["Mg", "2b", 0, 0.5, 0.2521], ["Ag", "2a", 0, 0, 0.6097], ["Zn", "2a", 0, 0, 0.3882], ["Zn", "2b", 0, 0.5, 0.754]], "relaxed_in": "r²SCAN", "before_relaxation": {"source": "a calculated one from the Alexandria database", "space_group": "Imm2", "cell": {"a": 4.319, "b": 4.405, "c": 12.123}, "sites": [["Sr", "2a", 0, 0, 0], ["Mg", "2b", 0, 0.5, 0.2526], ["Ag", "2a", 0, 0, 0.6108], ["Zn", "2a", 0, 0, 0.3892], ["Zn", "2b", 0, 0.5, 0.7551]]}}, "notes_on_the_results": {"notes": ["No lower state came from starting with parallel spins."]}, "run_times": {"relaxation_and_ground_state": ["The learned potential PET-MAD, first guess at the structure, which DFT may not use (5 atoms): 14 s on 4 vCPUs (AMD EPYC).", "r²SCAN single point, 5 runs (5 atoms): from 8 s (288 k-points, spin-polarised, light settings) to 24 s (768 k-points) on 4 vCPUs (AMD EPYC), summing to 73 s.", "r²SCAN relaxation (5 atoms, 432 k-points, 6 steps): 32 s on 4 vCPUs (AMD EPYC).", "r²SCAN relaxation (5 atoms, 768 k-points, 4 steps): 11 s on 16 vCPUs (AMD EPYC).", "r²SCAN single point with band energies (5 atoms, 392 k-points, bands at 306 k-points): 37 s on 4 vCPUs (AMD EPYC).", "Together these used 13 vCPU-minutes."]}}